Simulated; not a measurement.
{"material": "amorphous SiO₂/largely crystalline HfO₂ with an oxide layer of Rb", "family": "dipole layers between amorphous silica and largely crystalline hafnia", "design": {"dopant": "Rb", "codopant": null, "share": 50}, "added_cations_1e14_per_cm2": {"Rb": 7.26}, "method": "Learned potentials made this structure. NEP89 quenched the two films, and PET-MAD relaxed them, and then, with every mass set to 25 u, melted the middle of the stack at 5000 K, held it at 3200 K for 4.5 ps, cooled it to 1400 K in 9 ps and then to 100 K, and relaxed it. r²SCAN at 500 eV (PAW, Γ point, dipole correction) then relaxed it for up to 12 steps, towards 0.12 eV/Å. Atoms tagged 0 stayed where the potentials put them, and those tagged 2 moved as one body. The undoped stacks' and crystalline oxides' values were calculated beforehand in the DFT code, with the same PAW files. A threshold shift is the vacuum step of a blank, which is the same stack with a layer of HfO₂, less this stack's.", "check_against_measurements": "This method missed its check: for six elements, differences between mean shifts were 0.32 V off, where 0.25 was allowed and predicting no change gives 0.44. That supports a large change's direction, and not its size. The other quantities are unchecked. No measured shift was compared for Rb.", "limits": "There is no silicon channel, gate metal or fixed charge, and the layer was put at the interface by hand. The potentials have no explicit long-range electrostatics. PET-MAD's energies favour large dipoles more than r²SCAN's do, so it probably exaggerates differences between layers. The slab's free faces can set its gap. The melt's height is fixed by an assumed volume for each oxide, which the added thickness mostly repeats.", "note": "This is one small glass. Its step scatters from glass to glass by 0.6 to 1.2 V, depending on the layer, so only the mean of many is a prediction. A state's shares are as the DFT code divides it among the atoms, and another division would give other shares.", "zero_of_the_shifts": "The blank only adds HfO₂ to HfO₂, which should shift nothing, yet its vacuum step lies 0.26 ± 0.05 V from that of the stack with no layer, for an unknown cause. So the zero of these shifts is unsure by about that much, and those from the blank were mostly more negative than the measured ones.", "threshold_shift_of_all_cells_V": {"mean": -2.166, "standard_error": 0.126, "cells": 112, "mean_from_the_stack_with_no_layer": -1.906}, "r2SCAN": {"vacuum_step_hafnia_less_silica_eV": 0.903, "slab_gap_eV": 3.266, "highest_filled_state_shares": {"O": 0.95, "Si": 0.0, "Hf": 0.05, "Rb": 0.0}, "lowest_empty_state_shares": {"O": 0.69, "Si": 0.27, "Hf": 0.0, "Rb": 0.04}, "threshold_shift_V": -1.92, "largest_force_left_eV_per_angstrom": 0.484, "dopants": {"Rb": {"effective_coordination_number": 5.45, "oxygen_bond_angstrom": 2.889, "share_of_its_oxygens_on_Si": 0.67, "share_of_its_oxygens_on_Hf": 0.48}}, "Si_O_Si_bridges": 42, "oxygens_on_one_Si": 11, "O_O_bonds": 0}, "structure_from_the_learned_potentials": {"cell_angstrom": [10.5, 10.5, 30.0], "elements": "O Si O O O Si Si Si Si O O Si O O O O Si O O O O O O Si O Si O O O O O Si O O O O Si O O Si O O Si O Si Si O O O Si Si Si Si O Si Si O Si O O O Si Si O O O O O O O O O O Hf O O O Hf Hf Hf O O O Hf O O O O Hf Hf Hf Hf O Hf Hf O O O O O Hf Hf O O O Hf Hf Hf O O O O O O O Hf O O O O O O O Hf O O Hf Hf Hf O O Hf O O O O Hf O O O O O O Hf Rb O O Rb Rb Rb Rb Rb O Rb O Rb", "tags": "100111011111110000011000110101110111101010111000010100011101000001110001222211122121211111112122112221212221222211121112211212122111221122112212111111111111", "positions_angstrom": [[4.469, 2.445, 9.903], [4.524, 10.298, 6.13], [1.972, 4.996, 6.676], [2.404, 2.091, 14.285], [1.467, 4.511, 14.507], [1.396, 3.029, 15.252], [3.104, 3.962, 7.246], [9.952, 7.176, 12.43], [3.414, 1.479, 10.736], [0.857, 8.883, 10.378], [6.583, 7.975, 12.377], [10.364, 9.924, 11.235], [1.84, 3.045, 16.77], [7.417, 3.133, 10.887], [4.598, 0.019, 7.768], [3.506, 0.895, 5.466], [0.924, 6.164, 7.141], [7.426, 4.479, 6.523], [9.435, 8.549, 8.84], [0.786, 6.775, 13.334], [5.245, 9.276, 10.067], [1.912, 10.171, 7.071], [0.801, 6.593, 8.71], [9.848, 1.529, 6.474], [9.754, 8.809, 12.398], [7.106, 6.518, 12.238], [3.828, 8.836, 5.906], [10.112, 0.246, 16.253], [4.62, 3.964, 6.579], [2.526, 6.795, 15.447], [4.579, 4.924, 10.978], [0.049, 7.669, 9.637], [3.237, 8.404, 8.424], [4.361, 3.492, 13.267], [6.033, 5.51, 13.07], [3.306, 5.854, 13.098], [3.255, 2.348, 12.949], [7.57, 10.186, 7.723], [8.625, 6.398, 12.998], [2.565, 8.672, 6.95], [0.605, 0.563, 11.977], [9.697, 3.078, 6.881], [9.226, 1.58, 15.815], [3.047, 0.221, 9.853], [4.589, 4.96, 12.618], [2.15, 1.126, 6.349], [9.974, 0.565, 7.787], [9.91, 5.659, 6.757], [6.497, 2.114, 7.11], [4.541, 4.035, 9.654], [7.138, 0.727, 6.539], [10.358, 9.379, 17.108], [8.919, 4.444, 7.229], [8.658, 4.427, 8.847], [4.135, 9.626, 9.052], [7.519, 4.391, 10.002], [4.003, 1.029, 12.27], [2.028, 6.006, 14.156], [6.092, 4.233, 8.725], [7.986, 1.147, 14.943], [2.488, 2.455, 7.245], [8.942, 10.105, 8.605], [6.124, 3.7, 7.182], [1.508, 7.546, 6.467], [8.492, 1.073, 5.694], [7.299, 5.822, 10.732], [9.134, 0.015, 10.217], [10.077, 6.706, 10.879], [3.309, 4.565, 8.711], [6.03, 0.002, 5.594], [0.724, 1.404, 5.617], [2.465, 2.641, 11.512], [3.56, 2.715, 22.716], [5.31, 3.832, 22.997], [0.063, 5.242, 22.515], [5.303, 5.202, 24.466], [3.717, 4.15, 18.845], [7.062, 0.195, 20.379], [7.049, 5.508, 20.398], [7.063, 1.249, 24.106], [7.061, 10.492, 22.524], [8.713, 4.074, 20.817], [1.809, 10.452, 24.478], [5.284, 2.79, 19.451], [7.058, 7.966, 22.707], [3.697, 9.358, 18.722], [1.777, 6.508, 20.563], [1.827, 9.481, 20.915], [2.011, 2.994, 18.89], [3.489, 0.12, 20.272], [0.073, 5.497, 20.321], [3.467, 5.57, 20.378], [3.548, 5.242, 22.515], [8.634, 2.892, 19.078], [8.814, 3.83, 23.0], [8.807, 5.205, 24.467], [1.38, 8.974, 16.779], [5.294, 6.639, 20.571], [8.816, 10.453, 24.476], [5.311, 10.453, 24.48], [5.308, 9.083, 23.007], [5.392, 8.082, 19.109], [3.557, 10.491, 22.523], [5.292, 9.317, 20.796], [0.063, 2.715, 22.717], [3.554, 6.494, 24.1], [1.811, 3.833, 23.003], [0.106, 0.02, 20.461], [0.062, 10.493, 22.519], [0.056, 7.967, 22.71], [5.314, 2.395, 24.526], [1.803, 7.646, 24.53], [8.748, 6.607, 20.682], [9.191, 8.287, 16.9], [10.202, 9.632, 18.711], [3.562, 1.246, 24.106], [6.944, 4.127, 18.849], [3.726, 6.718, 18.566], [3.716, 1.64, 18.78], [1.813, 2.395, 24.534], [5.308, 7.643, 24.528], [7.023, 9.381, 18.853], [5.252, 1.296, 20.786], [7.055, 6.496, 24.096], [0.062, 3.858, 18.929], [7.053, 5.241, 22.511], [8.772, 7.956, 19.096], [8.808, 9.083, 23.003], [0.062, 1.244, 24.107], [1.531, 1.304, 19.887], [7.063, 6.837, 18.702], [3.078, 7.953, 17.199], [7.064, 2.716, 22.713], [8.804, 7.645, 24.527], [4.929, 8.252, 16.726], [1.945, 3.973, 20.761], [1.806, 9.083, 23.004], [3.556, 7.966, 22.716], [6.894, 1.634, 18.897], [5.331, 4.111, 20.935], [1.807, 5.203, 24.477], [8.812, 2.396, 24.533], [8.972, 1.316, 20.294], [0.056, 6.497, 24.1], [7.506, 8.844, 14.874], [8.943, 2.498, 17.119], [10.397, 2.478, 14.96], [9.815, 5.454, 16.486], [3.87, 8.446, 12.057], [5.654, 0.52, 16.706], [5.438, 5.336, 16.613], [9.994, 2.99, 12.078], [10.287, 6.69, 18.743], [1.408, 9.927, 14.228], [8.796, 9.293, 20.843], [6.831, 0.397, 11.758]]}, "structure_after_r2SCAN": {"cell_angstrom": [10.5, 10.5, 30.0], "elements": "O Si O O O Si Si Si Si O O Si O O O O Si O O O O O O Si O Si O O O O O Si O O O O Si O O Si O O Si O Si Si O O O Si Si Si Si O Si Si O Si O O O Si Si O O O O O O O O O O Hf O O O Hf Hf Hf O O O Hf O O O O Hf Hf Hf Hf O Hf Hf O O O O O Hf Hf O O O Hf Hf Hf O O O O O O O Hf O O O O O O O Hf O O Hf Hf Hf O O Hf O O O O Hf O O O O O O Hf Rb O O Rb Rb Rb Rb Rb O Rb O Rb", "tags": "100111011111110000011000110101110111101010111000010100011101000001110001222211122121211111112122112221212221222211121112211212122111221122112212111111111111", "positions_angstrom": [[4.501, 2.436, 9.828], [4.524, 10.298, 6.13], [1.972, 4.996, 6.676], [2.346, 2.06, 14.15], [1.303, 4.401, 14.03], [1.189, 3.008, 14.925], [3.104, 3.962, 7.246], [9.884, 7.222, 12.383], [3.441, 1.483, 10.668], [0.852, 8.898, 10.353], [6.638, 8.031, 12.265], [10.351, 9.949, 11.193], [1.53, 3.133, 16.452], [7.385, 3.156, 10.858], [4.598, 0.019, 7.768], [3.506, 0.895, 5.466], [0.924, 6.164, 7.141], [7.426, 4.479, 6.523], [9.435, 8.549, 8.84], [0.729, 6.832, 13.234], [5.23, 9.317, 10.093], [1.912, 10.171, 7.071], [0.801, 6.593, 8.71], [9.848, 1.529, 6.474], [9.715, 8.853, 12.329], [7.087, 6.553, 12.183], [3.828, 8.836, 5.906], [9.783, 0.213, 15.812], [4.62, 3.964, 6.579], [2.216, 6.468, 15.442], [4.564, 4.929, 10.945], [0.049, 7.678, 9.634], [3.237, 8.404, 8.424], [4.292, 3.552, 13.226], [5.973, 5.59, 13.019], [3.25, 5.92, 13.024], [3.224, 2.386, 12.855], [7.57, 10.186, 7.723], [8.586, 6.404, 12.95], [2.565, 8.672, 6.95], [0.607, 0.62, 11.863], [9.697, 3.078, 6.881], [8.981, 1.605, 15.39], [3.032, 0.238, 9.787], [4.534, 5.02, 12.575], [2.15, 1.126, 6.349], [9.974, 0.565, 7.787], [9.91, 5.659, 6.757], [6.497, 2.114, 7.11], [4.543, 4.031, 9.641], [7.138, 0.727, 6.539], [9.981, 9.375, 16.716], [8.919, 4.444, 7.229], [8.658, 4.427, 8.847], [4.135, 9.626, 9.052], [7.489, 4.412, 9.977], [4.023, 1.083, 12.205], [1.89, 5.93, 14.0], [6.092, 4.233, 8.725], [7.746, 1.276, 14.468], [2.488, 2.455, 7.245], [8.942, 10.105, 8.605], [6.124, 3.7, 7.182], [1.508, 7.546, 6.467], [8.492, 1.073, 5.694], [7.261, 5.843, 10.681], [9.109, 0.039, 10.189], [10.02, 6.723, 10.839], [3.309, 4.565, 8.711], [6.03, 0.002, 5.594], [0.724, 1.404, 5.617], [2.482, 2.664, 11.391], [3.25, 2.818, 22.31], [5.0, 3.935, 22.591], [-0.246, 5.345, 22.109], [4.994, 5.306, 24.06], [3.411, 4.251, 18.445], [6.781, 0.316, 19.968], [6.767, 5.567, 20.019], [6.753, 1.352, 23.7], [6.751, 10.595, 22.119], [8.396, 4.156, 20.393], [1.499, 10.556, 24.072], [4.984, 2.877, 19.043], [6.748, 8.069, 22.302], [3.508, 9.443, 18.28], [1.525, 6.6, 19.983], [1.536, 9.57, 20.48], [1.69, 3.097, 18.544], [3.186, 0.207, 19.871], [-0.221, 5.579, 19.914], [3.207, 5.657, 19.966], [3.239, 5.346, 22.109], [8.332, 2.975, 18.638], [8.504, 3.934, 22.594], [8.497, 5.309, 24.061], [0.976, 8.87, 16.403], [4.996, 6.731, 20.326], [8.506, 10.556, 24.071], [5.001, 10.557, 24.074], [4.998, 9.187, 22.601], [5.105, 8.158, 18.912], [3.248, 10.594, 22.117], [4.954, 9.449, 20.466], [-0.247, 2.819, 22.312], [3.244, 6.597, 23.695], [1.501, 3.936, 22.598], [-0.202, 0.096, 20.059], [-0.248, 10.596, 22.113], [-0.253, 8.07, 22.304], [5.004, 2.499, 24.12], [1.493, 7.749, 24.124], [8.442, 6.701, 20.322], [8.791, 8.309, 16.543], [9.871, 9.7, 18.304], [3.252, 1.35, 23.7], [6.649, 4.213, 18.423], [3.738, 6.856, 18.045], [3.391, 1.731, 18.4], [1.503, 2.499, 24.128], [4.999, 7.746, 24.122], [6.68, 9.465, 18.481], [4.96, 1.399, 20.369], [6.746, 6.599, 23.69], [-0.249, 3.948, 18.541], [6.743, 5.345, 22.105], [8.439, 8.029, 18.74], [8.499, 9.187, 22.597], [-0.247, 1.348, 23.701], [1.205, 1.397, 19.5], [6.719, 6.925, 18.368], [2.768, 8.073, 16.752], [6.755, 2.82, 22.307], [8.494, 7.749, 24.121], [4.015, 8.74, 15.478], [1.636, 4.092, 20.374], [1.497, 9.187, 22.598], [3.246, 8.07, 22.31], [6.581, 1.72, 18.456], [5.038, 4.2, 20.515], [1.497, 5.307, 24.071], [8.502, 2.5, 24.127], [8.668, 1.404, 19.845], [-0.253, 6.601, 23.694], [7.031, 9.052, 14.766], [8.723, 2.524, 16.696], [10.231, 2.419, 14.562], [9.623, 5.527, 16.06], [4.041, 8.598, 12.349], [5.013, 0.707, 16.284], [5.215, 5.406, 16.259], [10.044, 3.069, 11.779], [9.918, 6.738, 18.343], [1.453, 9.952, 14.06], [8.484, 9.398, 20.439], [6.881, 0.537, 11.807]]}, "run_times": ["melt and quench of 2 cells with the learned potential PET-MAD, 64 runs (156 atoms): 2,021 to 5,232 s each on 4 vCPUs (AMD EPYC, Intel Xeon).", "r²SCAN relaxation, 121 runs (156 atoms): 140 to 1,164 s each on 16 vCPUs (AMD EPYC, Intel Xeon).", "HSE06 single point, 4 runs (156 atoms): 389 to 1,005 s each on 16 vCPUs (AMD EPYC, Intel Xeon)."]}